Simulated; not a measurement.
{"formula": "Pd2InTe", "space_group": "P2_1/c", "property": "relaxed structure and formation energy", "method": {"name": "r²SCAN", "program": "dft", "known_error": "On compounds other than oxides and halides in our tests, it missed measured formation enthalpies by 0.06 eV per atom and volumes by 1.6% on average. Its competing phases and elements may have used any of our builds. Put on one zero, their energies agreed within 0.13 meV per atom in nine of ten, but about one magnetic run in fifty ended in another state."}, "notes": ["A learned potential took the relaxation's first steps, and DFT finished it. No distortion of lower symmetry was looked for, except any that an order of spins or orbitals brings, so the crystal may be unstable against one.", "The values with spin–orbit coupling rest on a further run, with no atom moved. All the others leave it out.", "The hull is built from a list of measured and predicted phases of these elements, in the same method. Most of those were relaxed by a learned potential and then loosely by DFT, which in a few left the potential's cell as it was.", "In our tests the cohesive energies of 22 transition metals missed by 0.4 eV per atom on average, and a compound carries its elements' errors in proportion.", "The states at the Fermi level are averaged over about 0.1 eV.", "A label such as Pd1 counts that element's sites, in the structure's order.", "Our list of phases has no other structure of this formula, so none was compared."], "structure": {"cell": {"a": 8.663, "b": 6.623, "c": 5.913, "beta": 98.31}, "sites": [["Pd", "4e", 0.1377, 0.2013, 0.0141], ["Pd", "4e", 0.339, 0.7083, 0.5816], ["In", "4e", 0.1024, 0.6014, 0.8171], ["Te", "4e", 0.36, 0.0705, 0.7677]], "relaxed_in": "r²SCAN", "before_relaxation": {"source": "a calculated one from the Alexandria database", "space_group": "P2_1/c", "cell": {"a": 8.701, "b": 6.646, "c": 5.981, "beta": 98.31}, "sites": [["Pd", "4e", 0.1407, 0.1979, 0.0142], ["Pd", "4e", 0.3398, 0.7073, 0.5816], ["In", "4e", 0.1011, 0.6016, 0.8191], ["Te", "4e", 0.3618, 0.0709, 0.7667]]}}, "values": {"formation_energy_eV_per_atom": -0.485, "energy_above_hull_meV_per_atom": 9, "cohesive_energy_eV_per_atom": 3.7, "band_gap_eV": 0.0, "states_at_fermi_level_per_eV_per_atom": 0.28, "unenhanced_sommerfeld_coefficient_mJ_per_K2_per_mol_of_atoms": 0.67, "density_g_per_cm3": 9.01, "volume_Å3_per_atom": 20.98, "magnetic_order": "none", "formation_energy_with_spin_orbit_eV_per_atom": -0.478, "band_gap_with_spin_orbit_eV": 0.0, "states_at_fermi_level_with_spin_orbit_per_eV_per_atom": 0.28, "dimensions_of_bonding": 3, "is_polar": false, "nearest_neighbours_Å": {"Pd–Te": 2.63, "Pd–In": 2.7}, "neighbours": {"Pd1": "2 Te at 2.72 Å, 4 In at 2.72 to 2.89 Å and 3 Pd (2 at 3.03 and 1 at 3.22 Å)", "Pd2": "3 Te (1 at 2.63, 1 at 2.64 and 1 at 2.78 Å), 2 In at 2.70 and 2.73 Å and 3 Pd (2 at 3.01 and 1 at 3.22 Å)", "In": "6 Pd at 2.70 to 2.89 Å, 1 In at 3.28 Å and 1 Te at 3.41 Å [2 more Te at 3.86 to 3.97 Å]", "Te": "5 Pd at 2.63 to 2.78 Å and 1 In at 3.41 Å"}, "lowest_mixture_of_other_formulas": [{"formula": "Pd13In9", "space_group": "P-3m1", "share_of_atoms": 0.45, "formation_energy_eV_per_atom": -0.588, "structure_is_by_analogy": true}, {"formula": "Pd3Te2", "space_group": "R32", "share_of_atoms": 0.39, "formation_energy_eV_per_atom": -0.398, "structure_is_from": "OQMD"}, {"formula": "In7Te10", "space_group": "R32", "share_of_atoms": 0.16, "formation_energy_eV_per_atom": -0.462, "structure_is_from": "the Materials Project"}], "energy_above_that_mixture_meV_per_atom": 9}, "notes_on_the_results": {"notes": ["Through its 2 Te, Pd1 shares corners with 8 Pd (Pd–Te–Pd 68 to 131°). Through its 3 Te, Pd2 shares an edge with 1 Pd, and corners with 10 Pd (Pd–Te–Pd 69 to 131°). That count leaves out In.", "The formation energy is relative to fcc Pd (ferromagnetic in r²SCAN, unlike the real metal; the moments lower that metal by about 10 meV per Pd atom), tetragonal In and trigonal Te.", "The relaxed crystal is itself among the listed phases, one from Alexandria.", "No lower state came from starting with parallel spins.", "It has no gap, as the valence and conduction bands overlap, by at least 0.67 eV.", "With spin–orbit coupling it has no gap, as the valence and conduction bands overlap by at least 0.66 eV. Without it there is none, as they overlap by at least 0.67 eV. The two overlaps come from different k-points, so a change in them needn't all be the coupling's."]}, "run_times": {"relaxation_and_ground_state": ["The learned potential PET-MAD, first guess at the structure, which DFT may not use (16 atoms): 15 s on 4 vCPUs (AMD EPYC).", "r²SCAN single point, 5 runs (16 atoms): from 16 s (96 k-points, light settings) to 83 s (280 k-points) on 4 vCPUs, summing to 4.0 min.", "r²SCAN relaxation (16 atoms, 120 k-points, 6 steps): 25 s on 16 vCPUs (Intel Xeon).", "r²SCAN single point with band energies, 3 runs (16 atoms, 126 k-points): from 51 s (bands at 24 k-points) to 2.6 min (bands at 216 k-points) on 4 vCPUs (Intel Xeon), summing to 4.7 min.", "r²SCAN single point with density of states (16 atoms, 60 k-points, 480-point k-mesh for the density of states): 83 s on 4 vCPUs (Intel Xeon).", "r²SCAN+SOC single point with density of states (16 atoms, 60 k-points, 480-point k-mesh for the density of states): 1.7 min on 16 vCPUs (Intel Xeon Platinum 8488C).", "r²SCAN+SOC single point with band energies (16 atoms, 60 k-points, bands at 16 k-points): 96 s on 4 vCPUs (Intel Xeon 6975P-C).", "Together these used 82 vCPU-minutes."]}}